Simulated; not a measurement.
{"material": "I4/mmm MoSi₂(101) on C2/c Cu₆Sn₅(001)", "family": "joints between two conductors", "design": {"substrate": "Cu6Sn5", "film": "MoSi2", "fit": 1}, "method": "One abrupt interface between two stoichiometric slabs in vacuum, at 0 K, with the film strained to the substrate. Indices are on the axes of each space group's standard setting. Each crystal was relaxed beforehand in r²SCAN+rVV10 in VASP. The learned potential PET-MAD ranked its faces and endings, and with D3 chose the arrangement, and but for magnetic metals and some other magnets set the film's thinning and inner displacements and each slab's far face, which DFT holds as they are. r²SCAN+rVV10 in our DFT code (PAW, 480 eV, dipole correction) relaxed up to 6 Å on each side of the interface, and the same atoms of each slab alone, for up to three pairs of endings. The values are those of the pair with the highest work of separation less the cost of its two cuts, which is the potential's less what the bare slabs gain in DFT.", "check_against_measurements": {"summary": "The works were compared with published values for 30 pairs. The 6 pairs of solid elements, whose values rest on estimated surface energies, were 0.27 J/m² off (root mean square), but the 24 of a metal on a carbide, nitride or boride, mostly measured as liquid drops and then raised by 28% (the median by which the solid metals' calculated surface energies exceed their liquids' measured surface tensions), were 1.3 J/m² too high on average, and their differences hardly beat predicting none (1.15 against 1.26 J/m²). The work functions of 41 faces, nearly all of elements, were 0.31 eV off, and 0.11 eV too low on average. Works between other compounds, and the distance, are unchecked. About a fifth of the library was added after this comparison: most of its magnets, ordered alloys and semimetals, every crystal of over 24 atoms, and those with Pr, Nd or a noble gas.", "properties": {"work of separation": {"bar": "missed, with an error in a change of 1.18 J/m², against a bar of 0.45 and 1.44 for predicting no change", "least_change_taken_as_resolved": "1.45 J/m²"}, "contact potential": {"bar": "missed, with an error in a change of 0.41 eV, against a bar of 0.30 and 0.82 for predicting no change", "least_change_taken_as_resolved": "0.45 eV"}}}, "warnings": ["Nothing tests how far the two crystals would react in time, or whether this interface could be grown. Other faces, endings or oxygen contents can give very different values."], "caution": "Some of these results are doubtful; see the notes after them.", "substrate": {"formula": "Cu6Sn5", "space_group": "C2/c", "lattice_lengths_A": [10.944, 7.237, 9.824], "face": "(001)", "cells_in_the_ending": 1, "outer_planes_before_relaxing": "Cu, Sn at 0.3 Å, Cu at 0.9 Å, CuSn at 1.4 Å", "on_the_relaxed_bare_face": "each element's outermost atom lies at a depth of 0.0 Å for Sn and 0.0 Å for Cu", "bare_work_function_eV": 4.48}, "film": {"formula": "MoSi2", "space_group": "I4/mmm", "lattice_lengths_A": [3.198, 3.198, 7.817], "face": "(101)", "cells_in_the_ending": 1, "outer_planes_before_relaxing": "Si, Mo at 1.0 Å, Si at 2.0 Å, Si at 3.0 Å", "on_the_relaxed_bare_face": "each element's outermost atom lies at a depth of 0.0 Å for Si and 0.9 Å for Mo", "note": "The lattice lengths are the unstrained crystal's, and the bare levels the strained film's.", "bare_work_function_eV": 5.16}, "fit": "6 cells of MoSi₂(101) on 2 of Cu₆Sn₅(001), with [010] along [1-10], in 79.2 Å² and 138 atoms; the film is strained by +2.7% and −4.8% in the plane and +0.2% along its normal", "values": {"work_of_separation_J_per_m2": 2.3, "shortest_distance_across_A": 2.33, "contact_potential_eV": 0.68}, "standard_errors": {}, "definitions": {"work_of_separation_J_per_m2": "The energy to part the interface into two relaxed slabs, with the film still strained.", "shortest_distance_across_A": "The shortest distance between an atom of the substrate and one of the film.", "contact_potential_eV": "The film's work function less the substrate's, on the bare faces that join."}, "search": ["the learned potential PET-MAD, with D3's dispersion, relaxed 48 placings of 3 pairs of endings, and has a work of separation of 2.63 J/m² for this one", "Cu₆Sn₅ ends, before relaxing and in one cell of its face, in Cu, Sn at 0.3 Å, Cu at 0.9 Å, CuSn at 1.4 Å", "MoSi₂ ends, before relaxing and in one cell of its face, in Si, Mo at 1.0 Å, Si at 2.0 Å, Si at 3.0 Å"], "other_endings": ["in the same DFT with Cu₆Sn₅ ending in Cu, CuSn at 0.9 Å, Sn at 1.3 Å, Cu at 2.1 Å, which ranks 0.23 J/m² behind: contact potential +0.67 eV and work of separation 2.11 J/m², with a bare work function of 4.49 eV for Cu₆Sn₅ and Si–Cu nearest across (its joined cell's furthest atom, of Cu, moved 1.15 Å; less sure, for a rearranged bare slab)", "in the same DFT with Cu₆Sn₅ ending in CuSn, Sn at 0.6 Å, Cu at 1.3 Å, Sn at 1.7 Å, which ranks 0.35 J/m² behind: contact potential +0.61 eV and work of separation 1.94 J/m², with a bare work function of 4.55 eV for Cu₆Sn₅ and Si–Cu nearest across (its joined cell's furthest atom, of Sn, moved 0.71 Å)"], "bonding": "shortest distance across 2.33 Å (Si–Cu, the film's atom first); contacts within 1.17 times their covalent radii and 0.7 Å of both atoms' shortest: Si–Cu 16.4 per nm² at 2.33–2.79 Å, Mo–Cu 8.8 per nm² at 2.60–2.98 Å, Si–Sn 3.8 per nm² at 2.66–2.81 Å, Mo–Sn 3.8 per nm² at 2.84–3.00 Å", "structure": {"cell_A": [[6.56, 0.0, 0.0], [-1.423, 12.073, 0.0], [0.0, 0.0, 38.4]], "symbols": "Sn Cu Sn Cu Sn Cu Cu Sn Cu Sn Cu Sn Cu Sn Cu Sn Cu Cu Sn Cu Sn Cu Sn Cu Sn Cu Sn Cu Cu Sn Cu Sn Cu Sn Cu Sn Cu Sn Cu Cu Sn Cu Sn Cu Sn Cu Sn Cu Sn Cu Cu Sn Cu Sn Cu Sn Cu Sn Cu Sn Cu Cu Sn Cu Sn Cu Si Mo Si Si Mo Si Si Mo Si Si Mo Si Si Mo Si Si Mo Si Si Mo Si Si Mo Si Si Mo Si Si Mo Si Si Mo Si Si Mo Si Si Mo Si Si Mo Si Si Mo Si Si Mo Si Si Mo Si Si Mo Si Si Mo Si Si Mo Si Si Mo Si Si Mo Si Si Mo Si Si Mo Si", "substrate_atoms": 66, "positions_from_the_learned_potential_A": [[1.59, 3.8, 6.53], [1.85, 1.24, 6.98], [4.8, 4.57, 6.9], [2.46, 5.97, 7.78], [4.26, 1.53, 7.91], [0.4, 4.87, 8.72], [2.18, 0.04, 9.17], [0.67, 2.22, 9.13], [4.99, 3.56, 9.57], [2.64, 4.69, 10.14], [3.13, 2.07, 10.45], [-0.38, 5.51, 11.26], [1.22, 0.81, 11.51], [5.41, 2.18, 11.8], [1.91, 5.57, 12.57], [2.38, 2.92, 12.9], [0.01, 4.13, 13.49], [0.27, 1.59, 13.94], [4.28, 5.45, 13.94], [4.6, 2.83, 14.4], [4.7, 0.18, 14.92], [2.5, 1.67, 15.34], [0.34, 3.24, 15.99], [0.45, 0.43, 16.21], [3.58, 3.62, 16.77], [1.35, 5.21, 17.57], [2.62, 0.12, 17.54], [5.84, 4.54, 19.45], [3.63, 5.28, 18.72], [5.77, 1.76, 18.33], [4.04, 2.94, 20.0], [1.54, 3.21, 19.4], [3.93, 0.43, 19.65], [4.16, 9.84, 6.53], [4.42, 7.28, 6.98], [0.81, 10.61, 6.9], [5.03, 12.0, 7.78], [0.27, 7.56, 7.91], [2.97, 10.91, 8.72], [4.75, 6.08, 9.17], [3.24, 8.25, 9.13], [1.0, 9.59, 9.57], [5.21, 10.73, 10.14], [-0.87, 8.1, 10.45], [2.18, 11.55, 11.26], [3.79, 6.85, 11.51], [1.42, 8.21, 11.8], [4.48, 11.6, 12.57], [4.95, 8.96, 12.9], [2.57, 10.16, 13.49], [2.84, 7.62, 13.94], [0.29, 11.48, 13.94], [0.61, 8.86, 14.4], [0.86, 6.22, 15.09], [5.1, 7.69, 15.27], [2.78, 9.04, 16.19], [3.31, 6.33, 16.36], [-0.49, 9.74, 16.78], [3.73, 11.28, 17.27], [5.69, 6.67, 17.64], [2.29, 9.82, 18.75], [0.65, 11.05, 20.08], [2.19, 7.18, 19.57], [0.08, 8.73, 19.23], [4.64, 10.81, 19.6], [5.24, 6.91, 20.13], [0.64, 6.43, 31.87], [0.59, 4.1, 30.97], [5.53, 5.79, 30.05], [5.49, 3.48, 29.08], [0.6, 5.19, 28.05], [5.55, 6.91, 27.08], [5.51, 4.61, 26.11], [0.62, 6.34, 25.12], [0.59, 4.03, 24.12], [5.52, 5.76, 23.15], [2.23, 3.43, 22.19], [0.59, 5.12, 21.31], [-0.93, 10.46, 31.87], [5.58, 8.13, 30.97], [3.96, 9.81, 30.05], [3.93, 7.5, 29.08], [-0.97, 9.21, 28.05], [3.98, 10.93, 27.08], [3.94, 8.64, 26.11], [-0.95, 10.36, 25.12], [5.56, 8.05, 24.11], [3.93, 9.77, 23.17], [0.66, 7.45, 22.16], [-1.01, 9.07, 21.36], [5.49, 2.41, 31.87], [5.44, 0.08, 30.97], [3.82, 1.76, 30.05], [2.36, 11.53, 29.08], [5.45, 1.17, 28.05], [3.84, 2.88, 27.08], [3.8, 0.59, 26.11], [5.48, 2.31, 25.13], [5.43, 0.01, 24.13], [3.83, 1.74, 23.18], [-0.95, 11.48, 22.21], [5.43, 1.14, 21.33], [3.92, 6.43, 31.87], [3.87, 4.1, 30.97], [2.25, 5.79, 30.05], [2.21, 3.48, 29.08], [3.88, 5.19, 28.05], [2.27, 6.91, 27.08], [2.23, 4.61, 26.1], [3.9, 6.33, 25.12], [3.87, 4.03, 24.11], [2.26, 5.74, 23.14], [5.5, 3.45, 22.23], [3.93, 5.09, 21.17], [2.35, 10.46, 31.87], [2.3, 8.13, 30.97], [0.68, 9.81, 30.05], [0.64, 7.5, 29.08], [2.31, 9.21, 28.05], [0.7, 10.93, 27.08], [0.66, 8.64, 26.11], [2.33, 10.35, 25.13], [2.27, 8.05, 24.12], [0.68, 9.78, 23.16], [3.85, 7.46, 22.24], [2.25, 9.24, 21.23], [2.21, 2.41, 31.87], [2.16, 0.08, 30.97], [0.54, 1.76, 30.05], [-0.92, 11.53, 29.08], [2.17, 1.17, 28.05], [0.56, 2.88, 27.08], [0.52, 0.59, 26.11], [2.19, 2.31, 25.12], [2.15, 0.0, 24.12], [0.55, 1.73, 23.15], [2.36, 11.5, 22.23], [2.18, 1.08, 21.29]], "relaxed_positions_A": [[1.59, 3.8, 6.53], [1.85, 1.24, 6.98], [4.8, 4.57, 6.9], [2.46, 5.97, 7.78], [4.26, 1.53, 7.91], [0.4, 4.87, 8.72], [2.18, 0.04, 9.17], [0.67, 2.22, 9.13], [4.99, 3.56, 9.57], [2.64, 4.69, 10.14], [3.13, 2.07, 10.45], [-0.38, 5.51, 11.26], [1.22, 0.81, 11.51], [5.41, 2.18, 11.8], [1.91, 5.57, 12.57], [2.38, 2.92, 12.9], [0.01, 4.13, 13.49], [0.27, 1.59, 13.94], [4.28, 5.45, 13.94], [4.6, 2.83, 14.4], [4.71, 0.16, 14.94], [2.53, 1.68, 15.35], [0.37, 3.25, 15.98], [0.49, 0.41, 16.2], [3.62, 3.61, 16.86], [1.35, 5.22, 17.58], [2.62, 0.13, 17.58], [5.9, 4.66, 19.39], [3.66, 5.38, 18.77], [5.87, 1.74, 18.32], [4.11, 3.03, 19.93], [1.55, 3.27, 19.45], [3.98, 0.51, 19.66], [4.16, 9.84, 6.53], [4.42, 7.28, 6.98], [0.81, 10.61, 6.9], [5.03, 12.0, 7.78], [0.27, 7.56, 7.91], [2.97, 10.91, 8.72], [4.75, 6.08, 9.17], [3.24, 8.25, 9.13], [1.0, 9.59, 9.57], [5.21, 10.73, 10.14], [-0.87, 8.1, 10.45], [2.18, 11.55, 11.26], [3.79, 6.85, 11.51], [1.42, 8.21, 11.8], [4.48, 11.6, 12.57], [4.95, 8.96, 12.9], [2.57, 10.16, 13.49], [2.84, 7.62, 13.94], [0.29, 11.48, 13.94], [0.61, 8.86, 14.4], [0.86, 6.23, 15.09], [5.09, 7.7, 15.25], [2.76, 9.04, 16.2], [3.31, 6.32, 16.36], [-0.55, 9.79, 16.71], [3.73, 11.27, 17.3], [5.69, 6.75, 17.63], [2.33, 9.82, 18.84], [0.68, 11.12, 20.07], [2.03, 7.15, 19.53], [0.05, 8.84, 19.19], [4.67, 10.82, 19.63], [5.26, 6.97, 20.13], [0.66, 6.44, 31.94], [0.6, 4.11, 31.03], [5.55, 5.79, 30.12], [5.51, 3.49, 29.15], [0.61, 5.2, 28.11], [5.56, 6.91, 27.15], [5.53, 4.62, 26.17], [0.63, 6.33, 25.16], [0.6, 4.01, 24.16], [5.53, 5.74, 23.21], [2.24, 3.4, 22.21], [0.57, 5.08, 21.36], [-0.91, 10.46, 31.94], [5.6, 8.13, 31.03], [3.98, 9.82, 30.12], [3.94, 7.51, 29.15], [-0.95, 9.22, 28.11], [4.0, 10.94, 27.15], [3.96, 8.64, 26.17], [-0.93, 10.35, 25.16], [5.56, 8.03, 24.16], [3.95, 9.75, 23.22], [0.66, 7.41, 22.19], [-0.99, 9.03, 21.4], [5.51, 2.42, 31.94], [5.45, 0.08, 31.03], [3.84, 1.77, 30.12], [2.37, 11.53, 29.15], [5.46, 1.17, 28.11], [3.85, 2.89, 27.15], [3.82, 0.59, 26.17], [5.49, 2.3, 25.18], [5.44, -0.02, 24.17], [3.84, 1.71, 23.23], [-0.94, 11.45, 22.23], [5.43, 1.12, 21.37], [3.94, 6.44, 31.94], [3.88, 4.11, 31.03], [2.27, 5.79, 30.12], [2.23, 3.49, 29.15], [3.89, 5.2, 28.11], [2.28, 6.91, 27.15], [2.25, 4.61, 26.17], [3.91, 6.32, 25.18], [3.88, 4.01, 24.15], [2.27, 5.72, 23.19], [5.52, 3.42, 22.28], [3.98, 5.1, 21.23], [2.37, 10.46, 31.94], [2.32, 8.13, 31.03], [0.7, 9.82, 30.12], [0.66, 7.51, 29.15], [2.33, 9.22, 28.11], [0.72, 10.94, 27.15], [0.68, 8.64, 26.17], [2.34, 10.35, 25.18], [2.28, 8.03, 24.17], [0.69, 9.75, 23.19], [3.87, 7.43, 22.28], [2.3, 9.19, 21.26], [2.23, 2.42, 31.94], [2.17, 0.08, 31.03], [0.56, 1.77, 30.12], [-0.91, 11.53, 29.15], [2.18, 1.17, 28.11], [0.57, 2.89, 27.15], [0.54, 0.59, 26.17], [2.2, 2.3, 25.17], [2.17, -0.02, 24.16], [0.57, 1.72, 23.2], [2.38, 11.46, 22.26], [2.19, 1.05, 21.35]], "largest_force_eV_per_A": 0.023}, "notes_on_the_results": {"warnings": ["The joined cell has rearranged, moving an atom of Cu in Cu₆Sn₅ by 2.3 Å, and another search could end elsewhere."]}, "run_times": ["structure search with the learned potential PET-MAD and D3 (138 atoms): 342 s on 16 vCPUs (AMD EPYC).", "r²SCAN+rVV10 relaxation of a slab in our DFT code, 7 runs (66 to 138 atoms): 58 to 656 s each on 16 vCPUs (AMD EPYC, Intel Xeon).", "r²SCAN+rVV10 single point of a slab in our DFT code, 3 runs (138 atoms): 274 to 338 s each on 60 vCPUs (Intel Xeon).", "r²SCAN+rVV10 single point of a slab in our DFT code, 4 runs (66 to 72 atoms): 70 to 221 s each on 16 vCPUs (AMD EPYC, Intel Xeon)."]}